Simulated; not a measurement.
{"formula": "Si", "space_group": "Fd-3m", "property": "a dopant's or impurity's charge states, levels and formation energy", "of": {"defect": "interstitial Ru"}, "series": ["Guests between the atoms in Si (Fd-3m)", "Ru between the atoms in different crystals"], "results": {"r²SCAN": {"method": {"name": "r²SCAN supercell at one k-point, searched from several starting structures in PBEsol, corrected for its size, and set against HSE06's band edges, with the energies of the states that are stable or nearly so from a larger supercell of 128 atoms at four k-points", "program": "VASP 6.6.1 for the supercells and the alignment of the band edges, and our DFT code for the host's permittivities, gap in HSE06 and competing phases, with our own scripts for the search, the relaxations and the size correction", "known_error": "As it's run here, against 10 measured levels of interstitials (all in Si or Ge), this method was 0.08 eV off on average, or 7% of the gap (18% at worst), where guessing mid-gap is 27% off. Any that it didn't find in the gap (2) count as at its edge. That passed our mark. As it's run here, against 33 measured levels of 4d and 5d metals on a site (21 in Si or Ge), this method was 0.18 eV off on average, or 14% of the gap (35% at worst), and mostly too high, where guessing mid-gap is 26% off. Any that it didn't find in the gap (5) count as at its edge. That passed our mark. The tests of the method as it's run here weren't blind: the calculation, and our rules for which values count, were refined after results on those cases had been seen, though nothing was fitted to them. Formation energies were checked only for 8 interstitial 3d metals in Si, and were 0.43 eV (16%) from measured ones on average, and mostly too low.", "formation_energies": "They are VASP's, all lowered by 0.07 eV, which is our DFT code's difference from it on single points at a charge of 0, each with its own elements. That is because VASP's PAW files here are lighter."}, "values": {"host_band_gap_in_HSE06_eV": 1.14, "stable_charges": [1, 0, -1], "transition_levels": [{"charges": "+1/0", "above_valence_band_eV": 0.28, "below_conduction_band_eV": 0.87}, {"charges": "0/-1", "above_valence_band_eV": 1.03, "below_conduction_band_eV": 0.11}], "formation_energy_with_fermi_level_at_valence_band_top_eV": {"+2": 3.08, "+1": 2.98, "0": 3.25, "-1": 4.28, "-2": 5.74}, "formation_energy_with_fermi_level_in_mid_gap_eV": 3.25, "growth_for_these_energies": {"favours_the_defect": "most", "chemical_potentials_from_elements_at_0_K_eV": {"Ru": -1.7}, "in_equilibrium_with": ["solid RuSi₂ from the Materials Project"]}, "unpaired_electrons": {"+1": 1, "0": 2, "-1": 1}, "capture_of_a_carrier": {"check_of_the_relaxation_energy": {"method": "r²SCAN in VASP, on its own structures, corrected for each cell's size", "in_the_first_supercell_at_one_k_point_eV": 0.05, "in_128_atoms_with_four_k_points_eV": 0.02}, "charge_before": 1, "captures": "electron", "zero_phonon_line_eV": 0.87, "relaxation_energy_eV": 0.05, "mean_phonon_energy_meV": null, "huang_rhys_factor": null, "classical_barrier_to_nonradiative_capture_eV": null, "emission_peak_if_radiative_eV": 0.81, "emission_width_at_300_K_eV": 0.12}}, "bader_charges": {"method": "Bader's partition of r²SCAN's density in our DFT code, on VASP's structures and spins, in units of e. They are usually much smaller than formal charges.", "doubt": "For this defect, or for many in silicon, our DFT code warned of the partition, or left some electrons in basins without a nucleus. So all these charges may be far off.", "by_the_cell's_charge": {"+1": {"guest": -0.39, "nearest_neighbours": [{"element": "Si", "count": 10, "mean_charge": -0.05, "in_the_perfect_crystal": 0.0}]}, "0": {"guest": -0.42, "nearest_neighbours": [{"element": "Si", "count": 10, "mean_charge": -0.04, "in_the_perfect_crystal": 0.0}]}, "−1": {"guest": -0.52, "nearest_neighbours": [{"element": "Si", "count": 10, "mean_charge": -0.02, "in_the_perfect_crystal": 0.0}]}}}, "second_code": {"method": "Our DFT code repeated the stable states in r²SCAN as single points on VASP's structures and spins, with its own PAW files and its own energies of the elements. It then searched each for a lower electronic state, with the spin free and the atoms held. The structures, the band edges, any change in a larger supercell and any hydrogen-like estimate are taken from the first calculation, so those aren't checked.", "levels_above_valence_band": {"(+1/0)": {"VASP_eV": 0.28, "dft_eV": 0.26, "difference_as_percent_of_the_gap": -1.1}, "(0/−1)": {"VASP_eV": 1.03, "dft_eV": 1.02, "difference_as_percent_of_the_gap": -0.9}}, "formation_energy_from_the_elements_in_mid_gap": {"VASP_eV": 1.62, "dft_eV": 1.55, "difference_as_percent": -4.2}, "search_by_charge": {"+1": "It found no state more than 0.05 eV lower.", "0": "It found no state more than 0.05 eV lower.", "−1": "It found no state more than 0.05 eV lower."}}}, "HSE06": {"method": {"name": "HSE06 supercell at one k-point, with the atoms relaxed from where r²SCAN left them after a search in PBEsol, and corrected for its size, with r²SCAN's changes of energy in a larger supercell of 128 atoms at four k-points", "program": "Our DFT code, after the semilocal runs in VASP 6.6.1, with our own scripts for the search, the relaxations and the size correction", "known_error": "As it's run here, against 9 measured levels of interstitials (all in Si or Ge), this method was 0.13 eV off on average, or 12% of the gap (28% at worst), where guessing mid-gap is 26% off. Any that it didn't find in the gap (2) count as at its edge. That missed our pass mark, since it lacked over a fifth of the levels. It gave no value for 1 more. As it's run here, against 33 measured levels of 4d and 5d metals on a site (21 in Si or Ge), this method was 0.12 eV off on average, or 10% of the gap (32% at worst), and mostly too high, where guessing mid-gap is 26% off. Any that it didn't find in the gap (6) count as at its edge. That passed our mark. The tests of the method as it's run here weren't blind: the calculation, and our rules for which values count, were refined after results on those cases had been seen, though nothing was fitted to them."}, "values": {"host_band_gap_eV": 1.14, "stable_charges": [1, 0, -1], "transition_levels": [{"charges": "+1/0", "above_valence_band_eV": 0.13, "below_conduction_band_eV": 1.01}, {"charges": "0/-1", "above_valence_band_eV": 1.08, "below_conduction_band_eV": 0.06}]}}, "DD-RSH-CAM": {"method": {"name": "DD-RSH-CAM supercell at one k-point, with the atoms relaxed from where r²SCAN left them after a search in PBEsol, and corrected for its size, with r²SCAN's changes of energy in a larger supercell of 128 atoms at four k-points", "program": "Our DFT code, after the semilocal runs in VASP 6.6.1, with our own scripts for the search, the relaxations and the size correction", "known_error": "As it's run here, against 9 measured levels of interstitials (all in Si or Ge), this method was 0.23 eV off on average, or 20% of the gap (54% at worst), and mostly too high, where guessing mid-gap is 26% off. Any that it didn't find in the gap (2) count as at its edge. That missed our pass mark, since it lacked over a fifth of the levels. It gave no value for 1 more. As it's run here, against 31 measured levels of 4d and 5d metals on a site (21 in Si or Ge), this method was 0.17 eV off on average, or 13% of the gap (32% at worst), and mostly too high, where guessing mid-gap is 25% off. Any that it didn't find in the gap (6) count as at its edge. That passed our mark. It gave no value for 2 more. The tests of the method as it's run here weren't blind: the calculation, and our rules for which values count, were refined after results on those cases had been seen, though nothing was fitted to them."}, "values": {"host_band_gap_eV": 1.09, "stable_charges": [1, 0], "transition_levels": [{"charges": "+1/0", "above_valence_band_eV": 0.06, "below_conduction_band_eV": 1.02}]}}}, "agreement": "The functionals r²SCAN, HSE06 and DD-RSH-CAM agree that this defect can turn positive (a donor level), but not on whether it can also turn negative (an acceptor level): in r²SCAN and HSE06 it is stable at a charge of +1, 0 and −1; in DD-RSH-CAM at +1 and 0. A level counts here however deep it is, and needn't dope the crystal. Of the levels that can be compared, (+1/0) differs most: r²SCAN, HSE06 and DD-RSH-CAM put it 25%, 11% and 6% of the way up their gaps, and differ by 19% of the gap. These results aren't independent: the hybrids start from r²SCAN's structures and spins, or from each other's, and try no other charge, and r²SCAN takes HSE06's band edges.", "formation_energy_from_the_elements_in_mid_gap": {"about": "The guest comes from its element at 0 K, and any atom that it replaces returns to its own, so no compound limits their chemical potentials. The Fermi level is in the middle of HSE06's gap, and each method has its own lowest charge there. The elements have r²SCAN's structures and magnetic orders in each method, but for weak moments and moves worth under 0.05 eV, and any change that r²SCAN found in a larger supercell is added in each. Unless it's noted otherwise, the r²SCAN and rev-vdW-DF2 values are VASP's, shifted by our DFT code's difference from it on single points in r²SCAN. The HSE06 value comes from the same code and supercells as its levels, with no dispersion forces. The rev-vdW-DF2 value comes from single points in VASP on r²SCAN's structures and spins, at each charge within 0.5 eV of the lowest in r²SCAN. HSE06's and rev-vdW-DF2's formation energies haven't been checked against measurements. HSE06's value rests on elemental Ru, and a hybrid is poorly suited to a metal with partly filled d bands.", "r²SCAN": {"program": "VASP, shifted towards our DFT code", "charge": 0, "energy_eV": 1.55}, "HSE06": {"program": "our DFT code", "charge": 0, "energy_eV": 1.33, "by_charge_with_fermi_level_at_valence_band_top_eV": {"+1": 1.2, "0": 1.33, "−1": 2.41}}, "rev-vdW-DF2": {"program": "VASP, shifted towards our DFT code", "charge": 0, "energy_eV": 1.8}, "agreement": {"on_the_sign": "they agree", "spread_eV": 0.47, "spread_as_percent_of_the_mean_size": 30}}, "explaining_quantities": {"about": "These are for the first supercell, and the charges that came out stable, except those whose energy is only an estimate. Each functional relaxes from the last one's structure, and stops once it's predicted to gain under 8 meV more (16 in r²SCAN, after its first step), so distances may be a few hundredths of an Å off its own minimum, or still the last one's. One k-point can split bonds that should be equal, by as much as 6% for a soft centre in a narrow gap, and so a splitting of that size doesn't show a real distortion. A guest's move off its site may be false too. Orbitals are Kohn–Sham ones at the supercell's one k-point, which misses the band edges, and count from that functional's own valence-band top with no correction for the cell's charge, so they aren't transition levels. The nearest atoms needn't all be bonded.", "host_band_edges_on_r²SCAN's_structure_with_the_mean_potentials_aligned": {"r²SCAN": {"valence_band_top_eV": 0.0, "conduction_band_bottom_eV": 0.79}, "HSE06": {"valence_band_top_eV": -0.26, "conduction_band_bottom_eV": 0.88}}, "host_static_permittivity_in_r²SCAN_principal_values": [11.7, 11.7, 11.7], "r²SCAN": {"moments_and_shares": "within VASP's atomic spheres", "by_charge": {"+1": {"nearest_atoms_Å": {"Si": [2.41, 2.42, 2.46, 2.46, 2.71, 2.71, 2.71, 2.72, 2.76, 2.79]}, "largest_move_of_a_host_atom_Å": 0.11, "the_cell's_moment_μB": 1, "moment_on_the_guest_μB": 0.64, "highest_filled_orbital": {"eV": -0.1, "percent_on_the_guest": 51}, "lowest_empty_orbital": {"eV": 0.25, "percent_on_the_guest": 42}}, "0": {"nearest_atoms_Å": {"Si": [2.42, 2.43, 2.45, 2.45, 2.72, 2.72, 2.72, 2.72, 2.73, 2.74]}, "largest_move_of_a_host_atom_Å": 0.09, "the_cell's_moment_μB": 2, "moment_on_the_guest_μB": 1.03, "highest_filled_orbital": {"eV": 0.16, "percent_on_the_guest": 40}, "lowest_empty_orbital": {"eV": 0.72, "percent_on_the_guest": 61}}, "-1": {"no_atom_moved_in_this_functional": true, "nearest_atoms_Å": {"Si": [2.42, 2.43, 2.47, 2.48, 2.67, 2.68, 2.68, 2.68, 2.72, 2.72]}, "largest_move_of_a_host_atom_Å": 0.12, "the_cell's_moment_μB": 1, "moment_on_the_guest_μB": 0.53, "highest_filled_orbital": {"eV": 0.59, "percent_on_the_guest": 59}, "lowest_empty_orbital": {"eV": 0.83, "percent_on_the_guest": 58}}}}, "HSE06": {"moments_and_shares": "Hirshfeld's and Voronoi's, in our DFT code", "by_charge": {"+1": {"nearest_atoms_Å": {"Si": [2.41, 2.42, 2.47, 2.47, 2.7, 2.71, 2.71, 2.71, 2.78, 2.78]}, "largest_move_of_a_host_atom_Å": 0.11, "the_cell's_moment_μB": 1, "moment_on_the_guest_μB": 0.62, "highest_filled_orbital": {"eV": -0.21, "percent_on_the_guest": 10}, "lowest_empty_orbital": {"eV": 0.62, "percent_on_the_guest": 27}}, "0": {"no_atom_moved_in_this_functional": true, "nearest_atoms_Å": {"Si": [2.42, 2.43, 2.45, 2.45, 2.72, 2.72, 2.72, 2.72, 2.73, 2.74]}, "largest_move_of_a_host_atom_Å": 0.09, "the_cell's_moment_μB": 2, "moment_on_the_guest_μB": 1.09, "highest_filled_orbital": {"eV": 0.07, "percent_on_the_guest": 18}, "lowest_empty_orbital": {"eV": 1.26, "percent_on_the_guest": 26}}, "-1": {"nearest_atoms_Å": {"Si": [2.41, 2.41, 2.46, 2.47, 2.68, 2.69, 2.7, 2.7, 2.72, 2.72]}, "largest_move_of_a_host_atom_Å": 0.1, "the_cell's_moment_μB": 1, "moment_on_the_guest_μB": 0.59, "highest_filled_orbital": {"eV": 0.65, "percent_on_the_guest": 31}, "lowest_empty_orbital": {"eV": 1.44, "percent_on_the_guest": 26}}}}, "DD-RSH-CAM": {"moments_and_shares": "Hirshfeld's and Voronoi's, in our DFT code", "by_charge": {"+1": {"nearest_atoms_Å": {"Si": [2.41, 2.42, 2.46, 2.46, 2.7, 2.71, 2.71, 2.72, 2.78, 2.79]}, "largest_move_of_a_host_atom_Å": 0.11, "the_cell's_moment_μB": 1, "moment_on_the_guest_μB": 0.8, "highest_filled_orbital": {"eV": -0.19, "percent_on_the_guest": 8}, "lowest_empty_orbital": {"eV": 0.57, "percent_on_the_guest": 22}}, "0": {"nearest_atoms_Å": {"Si": [2.41, 2.42, 2.45, 2.45, 2.72, 2.72, 2.73, 2.73, 2.73, 2.75]}, "largest_move_of_a_host_atom_Å": 0.08, "the_cell's_moment_μB": 2, "moment_on_the_guest_μB": 1.23, "highest_filled_orbital": {"eV": -0.01, "percent_on_the_guest": 12}, "lowest_empty_orbital": {"eV": 1.35, "percent_on_the_guest": 18}}}}}, "structure": {"host": {"relaxed_in": "r²SCAN", "relaxed_by": "our DFT code", "origin_choice": 2, "cell": {"a": 5.444}, "sites": [["Si", "8a", 0.125, 0.125, 0.125]], "starting_structure": "a measured one from the Crystallography Open Database"}, "defect_in_r²SCAN": {"supercell_vectors_Å": [[8.167, -8.167, 0.0], [8.167, 0.0, 8.167], [0.0, -8.167, 8.167]], "the_16_nearest_atoms_from_the_guest_by_charge_Å": {"+1": [["Si", 1.38, 1.37, 1.43], ["Si", -1.39, -1.38, 1.43], ["Si", -1.41, 1.4, -1.44], ["Si", 1.4, -1.41, -1.44], ["Si", -0.03, 2.71, -0.02], ["Si", 2.71, -0.03, -0.02], ["Si", 0.01, -2.71, -0.01], ["Si", -2.72, 0.01, -0.01], ["Si", 0.0, 0.0, -2.76], ["Si", -0.01, -0.01, 2.79], ["Si", 1.37, 4.06, -1.36], ["Si", 4.07, 1.37, -1.35], ["Si", -1.37, -4.07, -1.36], ["Si", -1.38, 4.06, 1.38], ["Si", -4.07, -1.37, -1.36], ["Si", 4.06, -1.38, 1.38]], "0": [["Si", 1.4, 1.4, -1.39], ["Si", -1.41, -1.41, -1.39], ["Si", 1.4, -1.4, 1.43], ["Si", -1.41, 1.4, 1.43], ["Si", -0.01, 2.72, 0.01], ["Si", 0.0, 0.0, -2.72], ["Si", 0.0, -2.72, 0.0], ["Si", 2.72, -0.01, 0.01], ["Si", -2.73, 0.01, 0.0], ["Si", 0.0, 0.0, 2.74], ["Si", 1.36, -1.37, -4.07], ["Si", -1.37, 1.36, -4.07], ["Si", -1.37, 4.07, -1.35], ["Si", 1.37, -4.07, -1.36], ["Si", 4.07, -1.37, -1.36], ["Si", 1.36, 4.07, 1.37]], "-1": [["Si", 1.4, 1.41, 1.39], ["Si", -1.43, -1.4, 1.38], ["Si", 1.39, -1.4, -1.48], ["Si", -1.43, 1.4, -1.47], ["Si", 2.67, -0.02, -0.02], ["Si", -0.03, 2.68, -0.02], ["Si", -0.02, 0.0, 2.68], ["Si", 0.0, -2.68, -0.02], ["Si", -2.72, 0.01, -0.02], ["Si", -0.02, -0.01, -2.72], ["Si", 4.04, -1.36, 1.34], ["Si", 4.04, 1.35, -1.37], ["Si", 1.33, -1.35, 4.06], ["Si", 1.34, -4.06, 1.34], ["Si", 1.33, 4.05, -1.37], ["Si", -1.38, 4.05, 1.34]]}}}, "notes": {"on all the methods": ["Charges from +4 to −2 were calculated, in a supercell of 54 atoms whose images lie 11.5 Å apart. There, at one mean-value k-point, away from Γ, VASP relaxed 57 defect structures with PBEsol, and then, with r²SCAN, the best at each charge that the defect held. A relaxation stops, often at its first step in the second functional, once it is predicted to gain under 4 meV more in the first or 8 meV in the second (16 after its first step), and that gain is counted. One that runs out of steps may have up to 50 meV left. The size correction (after Kumagai and Oba) uses a static permittivity of 11.7. Of the structures in PBEsol, 36 began from random places, at charges of +2, +1, 0, −1 and −2. Where PBEsol left other forms near the best there, the lowest few were relaxed in r²SCAN too. That stage found no clearly lower state that is counted.", "Only its likeliest places and some random ones were calculated, so a lower one may have been missed.", "A guest that takes a host atom's site, and leaves that atom between the others, can count as this defect too, but the search often misses such forms. The values aren't compared with those of the two as separate defects, which may cost less.", "Only the nearest neighbours are listed, so longer bonds may be left out.", "Every value leaves out spin–orbit coupling, which in r²SCAN narrows the host's gap by 0.02 eV (2%).", "The host was relaxed with its symmetry kept. On a coarser k-mesh that both codes took, VASP's gap with the supercell's PAW files differs from our DFT code's in HSE06 by +0.010 eV (+0.9%), and in DD-RSH-CAM by +0.034 eV (+3.1%).", "DD-RSH-CAM's share of exact exchange comes from the electronic permittivity in r²SCAN, and wasn't made self-consistent. Fitted to the screening in the random-phase approximation on r²SCAN's bands, its inverse range is 1.23 Å⁻¹.", "The search can still miss a lower structure. In 91 settled defects of a random sample, twelve further random starting structures at each charge that they held lowered the least energy at some Fermi level by over 0.1 eV in 11, in r²SCAN's first supercell. The median of those falls was 0.4 eV (17% of the gap), and the largest 1.9 eV. Counting unstable charges too, 27 of 424 states fell by over 0.1 eV. This record's values include no such further random structures.", "To scale any error here, 0.1 eV is 8.8% of this crystal's gap in HSE06. The tests and other runs of ours that the methods' notes cite mostly used earlier builds of the programs."], "on r²SCAN": ["Aligned by the mean electrostatic potential, HSE06's valence-band top lies 0.26 eV below r²SCAN's, and its conduction-band bottom 0.09 eV above r²SCAN's, whose gap is 0.79 eV with the supercell's settings. Unless it is said below, a deep level stays put while those edges move, so its depth changes by that edge's shift.", "With r²SCAN, VASP also relaxed the states that are stable or nearly so in a larger supercell, of 128 atoms whose images lie 15.4 Å apart, and corrected them likewise. That changed their energies by 0.00 eV at +2, +0.07 eV at +1, +0.02 eV at 0 and −0.01 eV at −1. In that cell they and the perfect crystal were last relaxed with four k-points in place of one, which by itself changed their energies by up to 0.04 eV. The results include those changes, while the structures and the relaxation that follows a capture are the first cell's. Any other charge takes the change of the nearest one that was repeated. Counting from the valence-band top, the first cell alone gave (+1/0) at 0.33 eV; (0/−1) at 1.06 eV.", "At a charge of +1, with one unpaired electron and 70% of the atoms' spin on one Ru, it has 10 Si at 2.41 to 2.79 Å. At a charge of 0, with two unpaired electrons and 70% of the atoms' spin on one Ru, it has 10 Si at 2.42 to 2.74 Å. At a charge of −1, with one unpaired electron and 69% of the atoms' spin on one Ru, it has 10 Si at 2.42 to 2.72 Å.", "From its element at 0 K, whatever else that would form, it costs 1.70 eV less.", "At a charge of +1 the defect can capture an electron from the conduction-band bottom, which frees 0.87 eV. The atoms then move, by 0.8 amu^½ Å in mass-weighted distance, and give 0.05 eV to phonons, so the emission peaks at 0.81 eV. They relax too little within the cell for the phonons' energy to be told from noise, but by a classical estimate the band is 0.12 eV wide at half its height at 300 K. As it came, that energy is 43 meV, for a Huang–Rhys factor of 1.2, which is only for information. The two states' parabolas cross 3.2 eV up, which is the classical barrier to capture without light. Any error in HSE06's gap passes into these energies. This isn't the light of a transition within Ru's own d or f shells, which wasn't calculated. With so little relaxation the barrier can't be told from noise either. In our tests of an earlier version of this method in GaN, emission peaks were 0.15 to 0.9 eV too low, or 4 to 26% of its gap.", "Where Ru has a partly filled d or f shell, its levels are less sure, since r²SCAN misplaces such a shell.", "These numbers aren't settled, and are only for information. With the Fermi level at the valence-band top, the formation energy came out at 4.82 eV at a charge of +4.", "With the Fermi level at the valence-band top, the formation energy is 4.04 eV at a charge of +3. By these runs that charge is never stable, and in a larger cell the defect may not keep it.", "The level (0/−1) lies so near the conduction-band bottom that the charge −1 may not be stable.", "The chemical potentials rest on energies at 0 K in r²SCAN, by our DFT code, of the elements, the host and any competing phases, each relaxed within its symmetry and searched for lower magnetic states in small cells. Those phases were picked from lists of known and predicted crystals by earlier calculations and learned potentials' estimates, so one may have been missed. Unmeasured cells that seem to be only the host with a little of the guest weren't counted.", "The potentials depend on a compound of which our lists have no measured structure. If it isn't really so stable, the defect would usually cost less."], "on HSE06": ["Our DFT code then relaxed the perfect cell and nine of the defect's structures in HSE06, on the same lattice. The perfect cell's atoms hardly moved. The valence-band top is the perfect cell's highest level, moved by HSE06's step from its k-point to the true top, and the gap of 1.1 eV is HSE06's by our DFT code.", "At each structure's end our DFT code searched for a lower electronic state, with the net spin free. The atoms were held in that search, so it can miss a state that is lower only once they have moved. For the states that count it found none more than 0.03 eV lower.", "With r²SCAN, VASP also relaxed the states that are stable or nearly so in a larger supercell, of 128 atoms whose images lie 15.4 Å apart, and corrected them likewise. That changed their energies by 0.00 eV at +2, +0.07 eV at +1, +0.02 eV at 0 and −0.01 eV at −1. In that cell they and the perfect crystal were last relaxed with four k-points in place of one, which by itself changed their energies by up to 0.04 eV. HSE06 wasn't run in that cell, and its energies at those charges are given the same changes. Any other charge takes the change of the nearest one that was repeated.", "As the Fermi level rises through the gap, the defect's charge goes from +1 to 0, then −1. (+1/0) lies 0.13 eV above the valence-band top and 1.01 eV below the conduction-band bottom. (0/−1) lies 1.08 eV above the valence-band top and 0.06 eV below the conduction-band bottom.", "Counting from the valence-band top, the study from r²SCAN's energies, in the same gap, has (+1/0) at 0.28 eV; (0/−1) at 1.03 eV.", "At a charge of +1, with one unpaired electron and 61% of the atoms' spin on one Ru, it has 10 Si at 2.41 to 2.78 Å. At a charge of 0, with two unpaired electrons and 54% of the atoms' spin on one Ru, it has 10 Si at 2.42 to 2.74 Å. At a charge of −1, with one unpaired electron and 57% of the atoms' spin on one Ru, it has 10 Si at 2.41 to 2.72 Å.", "In HSE06 some of the charge is in a band at a charge of +3, so that state is left out.", "The defect's own relaxation in HSE06 gained 0.01 eV at +4, 0.01 eV at +2, 0.01 eV at +1, 0.00 eV at 0, 0.01 eV at −1 and 0.01 eV at −2.", "Where Ru has a partly filled d or f shell, its levels are less sure, since its starting structures and spins come from semilocal functionals, and a hybrid too can misplace such a shell.", "The level (0/−1) lies so near the conduction-band bottom that the charge −1 may not be stable."], "on DD-RSH-CAM": ["Our DFT code then relaxed the perfect cell and nine of the defect's structures in DD-RSH-CAM, on the same lattice. The perfect cell's atoms hardly moved. The valence-band top is the perfect cell's highest level, moved by DD-RSH-CAM's step from its k-point to the true top, and the gap of 1.1 eV is DD-RSH-CAM's by our DFT code. DD-RSH-CAM's share of exact exchange falls from 100% at short range to 8% at long range, which is the inverse of the crystal's electronic permittivity, and is half way between at 0.4 Å.", "At each structure's end our DFT code searched for a lower electronic state, with the net spin free. The atoms were held in that search, so it can miss a state that is lower only once they have moved. For the states that count it found none more than 0.03 eV lower.", "With r²SCAN, VASP also relaxed the states that are stable or nearly so in a larger supercell, of 128 atoms whose images lie 15.4 Å apart, and corrected them likewise. That changed their energies by 0.00 eV at +2, +0.07 eV at +1, +0.02 eV at 0 and −0.01 eV at −1. In that cell they and the perfect crystal were last relaxed with four k-points in place of one, which by itself changed their energies by up to 0.04 eV. DD-RSH-CAM wasn't run in that cell, and its energies at those charges are given the same changes. Any other charge takes the change of the nearest one that was repeated.", "As the Fermi level rises through the gap, the defect's charge goes from +1 to 0. (+1/0) lies 0.06 eV above the valence-band top and 1.02 eV below the conduction-band bottom. No negative state was found to be stable in the gap (though the crossing (0/−1) lies only 0.05 eV inside the conduction band).", "Counting from the valence-band top, the study from r²SCAN's energies, in HSE06's gap of 1.1 eV, has (+1/0) at 0.28 eV; (0/−1) at 1.03 eV. That puts (+1/0) 0.87 eV and (0/−1) 0.11 eV below HSE06's conduction-band bottom.", "At a charge of +1, with one unpaired electron and 70% of the atoms' spin on one Ru, it has 10 Si at 2.41 to 2.79 Å. At a charge of 0, with two unpaired electrons and 61% of the atoms' spin on one Ru, it has 10 Si at 2.41 to 2.75 Å.", "In DD-RSH-CAM some of the charge is in a band at a charge of +4 and +3, so those are left out.", "The defect's own relaxation in DD-RSH-CAM gained 0.01 eV at +2, 0.01 eV at +1, 0.01 eV at 0, 0.02 eV at −1 and 0.01 eV at −2.", "Where Ru has a partly filled d or f shell, its levels are less sure, since its starting structures and spins come from semilocal functionals, and a hybrid too can misplace such a shell.", "The level (+1/0) lies so near the valence-band top that the charge +1 may not be stable."]}, "run_times": ["HSE06 single point, with a search for lower states, in our DFT code (54 atoms): 86 s on 8 vCPUs (AMD EPYC).", "HSE06 relaxation, with a search for lower states, in our DFT code (54 atoms): 32 s on 8 vCPUs (AMD EPYC).", "HSE06 band edges of the host in our DFT code (2 atoms): 4 s on 16 vCPUs (AMD EPYC).", "HSE06 relaxation, with a search for lower states, in our DFT code, 6 runs (55 atoms): 15 to 29 s each on one H100.", "HSE06 relaxation, with a search for lower states, in our DFT code, 3 runs (55 atoms): 16 to 18 s each on one H200.", "DD-RSH-CAM single point, with a search for lower states, in our DFT code (54 atoms): 83 s on 8 vCPUs (AMD EPYC).", "DD-RSH-CAM relaxation, with a search for lower states, in our DFT code (54 atoms): 36 s on 8 vCPUs (AMD EPYC).", "DD-RSH-CAM band edges of the host in our DFT code (2 atoms): 6 s on 16 vCPUs (AMD EPYC).", "DD-RSH-CAM relaxation, with a search for lower states, in our DFT code, 4 runs (55 atoms): 26 to 38 s each on one H200.", "DD-RSH-CAM relaxation, with a search for lower states, in our DFT code, 5 runs (55 atoms): 27 to 45 s each on one H100.", "HSE06 single point of a reference in our DFT code (2 atoms): 35 s on 8 vCPUs (AMD EPYC).", "r²SCAN single point, with a search for lower states, in our DFT code, 4 runs (54 to 55 atoms): 22 to 63 s each on 8 vCPUs (AMD EPYC).", "r²SCAN single point of a reference in our DFT code (2 atoms): 6 s on 8 vCPUs (AMD EPYC)."]}